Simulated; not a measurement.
{"film": "amorphous SnO₂", "guest": "Zn", "charge": "+2", "method": "Plane-wave PAW DFT in our DFT code, at Γ, in fixed periodic cells with one added atom of the guest. Many starts were proposed by a learned potential, and r²SCAN found every structure here, with a cutoff of 330 eV, coarse grids and a held total spin. Energies are single points at those structures, with a free spin and the program's search for lower electronic states, in r²SCAN, r²SCAN+rVV10 and PBEsol at 570 eV, and in HSE06 and DD-PBE0 at 510 eV. (The cutoffs are smooth, and the program's warnings quote their upper ends, 10% higher.) Another method may prefer another site, spin or path than r²SCAN's. DD-PBE0 is PBE0 with 1/ε∞ of exact exchange, here 0.23. A full shell with a wide gap was tested for a magnetic state only in r²SCAN. There is no spin–orbit coupling, and no thermal or zero-point term. A cell's highest filled and lowest empty Kohn–Sham levels are given where they lie at the guest, shifted for its images, which can put them outside the gap.", "cells": "The film is modelled by 6 periodic cells, with no surface, which were chosen from 8 for a low energy and a wide gap. First the learned potential PET-MAD-S 1.6 quenched them from the melt at a median rate of about 60 K/ps, with springs to keep hot anions from pairing. r²SCAN, in an earlier build of our DFT code, then aged each by keeping whichever of over 100 local disturbances lowered it, and r²SCAN+rVV10 relaxed it to zero stress. This record uses 2 of them.", "check_against_measurements": "This film and charge haven't been checked. In the method's main check, which it missed, singly charged ions' barriers in SiO₂ and As₂Se₃ were about a quarter too low. Six looser comparisons were from 56% too low to 31% too high, and four disputed or doubtful measurements were missed by factors of 2 to 9.", "known_errors": "Cells' barriers scatter by a median 21% of their mean. A missed chain leaves a barrier too high, and a missed site too low. Searched twice as hard from another seed, 11 barriers under 2.8 eV moved by a mean of 7% (37% at worst). Higher ones are usually too high: 11 moved by a mean of 12% (39% at worst), mostly downwards. The RPA, at r²SCAN's structures, differed from 113 full shells' barriers by a mean of 4%, and VASP's r²SCAN from 14 barriers by 1%. In cells four times as large, 9 barriers at charge +1 moved by a mean of 1.4%, and 3 other saddles weren't found again. Real films have rarer and deeper traps, and other defects, than a few small cells do.", "film_alone": {"atoms_in_a_cell": {"O": 70, "Sn": 35}, "density_g_per_cm3": 6.86, "r²SCAN_permittivity_at_Γ_as_a_median_of_three_cells": {"static": 14.66, "optical": 4.26}, "gap_at_Γ_eV": {"r²SCAN": 1.22, "r²SCAN+rVV10": 1.19, "PBEsol": 0.62, "HSE06": 2.26, "DD-PBE0": 2.8}}, "definitions": "A cell's barrier is the highest top on the lowest chain of hops found that takes the guest from its lowest site to a site at least 10 Å away, and counts from the lowest site. The search, in r²SCAN, pulled the guest from the low sites in many directions, ran elastic bands between some of them, converged the saddles that mattered, and relaxed to both sides of each. The other methods were run only at the first site and r²SCAN's one or two highest tops, so they can miss their own highest. It's that atom's own barrier, with no field and no other defect. The charge is the whole cell's, and the barrier has no correction for its images. The film's strain energy is that of its atoms as they stand, with the guest taken away, over the untouched film. Its lasting change compares the last site with the first, each emptied and relaxed. Two of the film's atoms count as bonded up to 0.33 Å over their covalent radii's sum, unless both are Si, Ge, B or P and they share two or more N, O or C neighbours. A bond is listed as broken or made only if their distance also changes by over 0.5 Å, and a metal's contacts with metals, Si or Ge aren't listed.", "this_charge's_mean_energy_over_the_stablest_at_mid-gap_eV": {"r²SCAN": 0.0, "HSE06": 0.0}, "methods_spread_percent_of_r²SCAN's": 9, "methods_agree_on_the_cells'_order": true, "rates": {"about": "log₁₀ of the rate a second of such a move, from each method's mean barrier, with an assumed prefactor of 10¹³ a second, no field, and the film and the charge unchanged. An error of 0.2 eV is 1.5 powers of ten at 400 °C.", "100 °C": {"r²SCAN": -24.5, "r²SCAN+rVV10": -24.4, "PBEsol": -21.6, "HSE06": -24.8, "DD-PBE0": -24.8, "r²SCAN's_slowest_and_fastest_cells": [-27.5, -21.7]}, "400 °C": {"r²SCAN": -7.8, "r²SCAN+rVV10": -7.7, "PBEsol": -6.2, "HSE06": -8.0, "DD-PBE0": -8.0, "r²SCAN's_slowest_and_fastest_cells": [-9.5, -6.2]}}, "by_cell": {"cell 1": {"search": "468 pulls and 17 bands met 137 sites and 37 converged saddles, in 14,472 force calls, of which the last 4,001 gained little or nothing. It had gone on from a lower site that was found after it first ended.", "r²SCAN": {"lowest_site": {"film's_bonds_changed": {"broken": {"Sn–O": 3}, "made": {"Sn–O": 2}}, "neighbours_Å": "O 1.94, O 1.98, O 2.04, O 2.07, O 2.13", "guest's_Bader_charge_e": 1.35, "cell's_moment_μB": 0, "film's_strain_energy_eV": 1.84, "atoms_within_3.6_Å_of_the_guest_xyz": "O -1.11 0.29 1.56; O 1.00 -1.70 0.19; O -1.29 0.03 -1.58; O 1.13 1.51 0.84; O 1.34 0.53 -1.57; Sn -0.58 2.39 1.62; Sn 2.42 -1.25 -1.40; Sn -0.25 1.06 -2.89; O -1.96 2.48 0.11; Sn 2.64 1.85 -0.54; Sn -2.76 -0.78 1.58; O 2.54 -0.59 2.12; Sn 0.14 -3.48 -0.53; Sn 1.57 -2.29 2.18; O 3.57 0.06 -0.30"}, "highest_top": {"distance_from_the_lowest_site_Å": 7.0, "film's_bonds_changed_since_then": {"broken": {"Sn–O": 4}, "made": {"Sn–O": 4}}, "neighbours_Å": "O 1.85, O 1.89, O 1.95", "guest's_Bader_charge_e": 1.26, "cell's_moment_μB": 0, "film's_strain_energy_eV": 2.72, "atoms_within_3.6_Å_of_the_guest_xyz": "O -1.77 0.37 0.41; O 1.56 -1.06 0.20; O -0.02 0.43 -1.90; O 0.79 1.53 1.80; Sn 1.69 -0.95 -1.87; Sn -1.19 2.08 1.32; O -0.88 -2.53 0.89; Sn 1.73 -0.27 2.25; O -0.05 -0.85 2.82; Sn -2.50 -1.53 0.48; O -0.47 2.91 -0.41; O 2.82 1.17 -0.43; O 0.02 -1.99 -2.54; O -2.76 -1.23 -1.50; Sn -1.48 -0.64 -3.00"}, "hops": [{"top_eV": 1.41, "neighbours_at_the_top_Å": "O 1.80, O 1.88, O 1.97, O 2.35", "next_site_eV": 0.62, "neighbours_there_Å": "O 1.95, O 1.99, O 2.09, O 2.16, O 2.29", "guest_moves_Å": 3.6, "film's_largest_move_Å": 0.4, "lesser_sites_passed": 1}, {"top_eV": 1.97, "neighbours_at_the_top_Å": "O 1.82, O 1.93, O 2.01, O 2.38", "next_site_eV": 1.06, "neighbours_there_Å": "O 1.97, O 2.01, O 2.09, O 2.10, O 2.10", "guest_moves_Å": 3.9, "film's_largest_move_Å": 1.3, "lesser_sites_passed": 4}, {"top_eV": 1.97, "neighbours_at_the_top_Å": "O 1.80, O 1.87, O 1.98", "next_site_eV": 0.38, "neighbours_there_Å": "O 1.92, O 1.93, O 2.01, O 2.10, O 2.35", "guest_moves_Å": 3.4, "film's_largest_move_Å": 1.2, "lesser_sites_passed": 1}, {"top_eV": 1.65, "neighbours_at_the_top_Å": "O 1.93, O 1.99, O 2.01, O 2.12", "next_site_eV": 0.91, "neighbours_there_Å": "O 1.91, O 1.96, O 2.03, O 2.05, O 2.14", "guest_moves_Å": 3.3, "film's_largest_move_Å": 1.2, "lesser_sites_passed": 3}, {"top_eV": 2.57, "neighbours_at_the_top_Å": "O 1.85, O 1.89, O 1.95", "next_site_eV": 0.9, "neighbours_there_Å": "O 1.82, O 1.95, O 1.97, O 1.99", "guest_moves_Å": 6.1, "film's_largest_move_Å": 0.9, "lesser_sites_passed": 4}, {"top_eV": 2.02, "top_is": "a site with next to no barrier beside it", "neighbours_at_the_top_Å": "O 1.94, O 2.04, O 2.05, O 2.12, O 2.41, O 2.45, Sn 2.62", "next_site_eV": 2.02, "neighbours_there_Å": "O 1.94, O 2.04, O 2.05, O 2.12, O 2.41, O 2.45, Sn 2.62", "guest_moves_Å": 2.3, "film's_largest_move_Å": 0.4}], "film's_bonds_changed_at_the_end": {"broken": {"Sn–O": 4}, "made": {"Sn–O": 3}}, "lasting_change_in_the_film_eV": -0.11}}, "cell 2": {"search": "12 paths that a learned potential proposed, 520 pulls and 20 bands met 201 sites and 79 converged saddles, in 21,295 force calls, of which the last 4,796 gained little or nothing. It had gone on from a lower site that was found after it first ended.", "r²SCAN": {"lowest_site": {"film's_bonds_changed": {"broken": {"Sn–O": 23}, "made": {"Sn–O": 16}}, "neighbours_Å": "O 1.96, O 1.99, O 2.06, O 2.08, O 2.32, O 2.38", "guest's_Bader_charge_e": 1.39, "cell's_moment_μB": 0, "highest_filled_level": {"over_the_film's_valence_edge_eV": -0.29, "share_on_the_guest": 0.12}, "film's_strain_energy_eV": 2.01, "atoms_within_3.6_Å_of_the_guest_xyz": "O -0.41 -1.65 -0.98; O 0.23 1.59 1.18; O -1.42 0.75 -1.28; O 1.50 0.03 -1.43; O 1.69 -1.38 0.81; O -0.69 -1.40 1.81; Sn 3.02 -0.32 -0.24; O 0.77 2.56 -1.47; O -2.92 -1.00 0.31; Sn 0.53 -3.08 0.02; Sn -1.45 -1.05 -2.60; Sn -3.06 0.98 -0.04; O -2.35 1.01 2.03; Sn 1.34 3.05 0.42; O 2.96 1.60 0.23; Sn 1.04 -1.74 2.74; Sn -0.62 1.71 3.00; Sn 1.45 1.33 -2.93; O 0.91 0.18 3.45; Sn -1.18 2.98 -1.63"}, "highest_top": {"distance_from_the_lowest_site_Å": 8.6, "film's_bonds_changed_since_then": {"broken": {"Sn–O": 18}, "made": {"Sn–O": 22}}, "neighbours_Å": "O 1.93, O 1.98, O 2.09, O 2.13, O 2.19", "guest's_Bader_charge_e": 1.36, "cell's_moment_μB": 0, "film's_strain_energy_eV": 3.74, "atoms_within_3.6_Å_of_the_guest_xyz": "O -0.02 0.18 -1.92; O 0.23 -0.35 1.94; O -2.05 -0.43 -0.05; O 0.71 -2.00 -0.25; O 1.90 1.09 -0.05; O -0.33 2.52 -0.94; Sn 1.96 -1.66 1.30; Sn -1.77 1.55 -1.94; O -1.52 1.89 1.90; Sn 0.30 -1.67 -2.68; Sn 1.58 2.15 -1.75; Sn 0.09 1.47 3.03; O -1.28 -2.75 -1.63; O 3.31 -1.12 -0.14; O -1.24 -2.89 1.61; Sn -3.19 0.83 1.28; Sn -1.09 -1.50 3.04"}, "hops": [{"top_eV": 2.1, "neighbours_at_the_top_Å": "O 1.85, O 1.95, O 1.96, O 2.11", "next_site_eV": 1.36, "neighbours_there_Å": "O 1.89, O 1.99, O 2.00, O 2.00", "guest_moves_Å": 0.3, "film's_largest_move_Å": 2.0}, {"top_eV": 2.15, "neighbours_at_the_top_Å": "O 1.80, O 1.87, O 1.93", "next_site_eV": 1.13, "neighbours_there_Å": "O 1.95, O 1.99, O 1.99, O 2.08, O 2.12", "guest_moves_Å": 2.3, "film's_largest_move_Å": 1.7, "lesser_sites_passed": 1}, {"top_eV": 2.62, "neighbours_at_the_top_Å": "O 1.94, O 1.94, O 1.97, O 2.16, O 2.35", "next_site_eV": 2.01, "neighbours_there_Å": "O 1.91, O 1.92, O 2.15, O 2.16", "guest_moves_Å": 2.0, "film's_largest_move_Å": 2.0}, {"top_eV": 2.82, "neighbours_at_the_top_Å": "O 1.93, O 2.03, O 2.04, O 2.11, O 2.19", "next_site_eV": 1.11, "neighbours_there_Å": "O 1.91, O 1.96, O 1.98, O 1.98, O 2.28", "guest_moves_Å": 5.6, "film's_largest_move_Å": 2.1, "lesser_sites_passed": 13}, {"neighbours_at_the_top_Å": "O 1.93, O 1.98, O 2.09, O 2.13, O 2.19", "next_site_eV": 2.07, "neighbours_there_Å": "O 1.94, O 1.99, O 2.05, O 2.12, O 2.21", "guest_moves_Å": 2.6, "film's_largest_move_Å": 2.1, "lesser_sites_passed": 4}, {"top_eV": 2.91, "neighbours_at_the_top_Å": "O 1.87, O 1.93, O 1.96, O 2.03", "next_site_eV": 0.95, "neighbours_there_Å": "O 1.99, O 2.02, O 2.04, O 2.22, O 2.24", "guest_moves_Å": 3.2, "film's_largest_move_Å": 2.4, "lesser_sites_passed": 5}], "film's_bonds_changed_at_the_end": {"broken": {"Sn–O": 21}, "made": {"Sn–O": 27}}, "lasting_change_in_the_film_eV": -0.94}}}, "doubts": ["Some of these results are doubtful; see the notes after them."], "notes_on_the_results": {"doubts": ["In the single step over the highest top in cell 2, one of the film's atoms moves 1.6 Å, and the guest only 0.1 Å. That may be what frees the guest, or a lower chain may avoid it."]}, "run_times": ["further relaxations at one charge, in r²SCAN at the searches' cutoff, in our DFT code, 2 runs (106 atoms): 612 to 1,281 s each on 8 vCPUs (AMD EPYC, Intel Xeon).", "a stretch of the search for hops, in r²SCAN at the searches' cutoff, in our DFT code, 5 runs (106 atoms): 3,001 to 8,255 s each on 16 vCPUs (AMD EPYC, AMD EPYC 9755, Intel Xeon).", "bands that could complete a lower chain, in r²SCAN at the searches' cutoff, in our DFT code, 4 runs (106 atoms): 29 to 64 s each on one H100.", "relaxations of the film with the guest taken out, in r²SCAN at the searches' cutoff, in our DFT code, 4 runs (105 atoms): 127 to 497 s each on 4 vCPUs (AMD EPYC 9755).", "single points in r²SCAN, with the search for lower states, in our DFT code, 9 runs (105 to 106 atoms): 50 to 609 s each on 8 vCPUs (AMD EPYC 9755).", "a stretch of the search for hops, in r²SCAN at the searches' cutoff, in our DFT code, 3 runs (106 atoms): 327 to 908 s each on one H100.", "single points in r²SCAN, then r²SCAN+rVV10, then PBEsol, with the search for lower states, in our DFT code, 5 runs (106 atoms): 136 to 170 s each on 8 vCPUs (AMD EPYC, AMD EPYC 9755).", "single points in HSE06, then DD-PBE0, with the search for lower states, in our DFT code, 5 runs (106 atoms): 27 to 34 s each on one H100.", "searches for saddles and their ends with a learned potential, and not DFT, 4 runs (106 atoms): 263 to 546 s each on one shared H100.", "saddles from proposed paths, in r²SCAN at the searches' cutoff, in our DFT code (106 atoms): 11,004 s on 8 vCPUs (Intel Xeon).", "saddles from proposed paths, in r²SCAN at the searches' cutoff, in our DFT code (106 atoms): 97 s on one H100."]}